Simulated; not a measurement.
{"formula": "Co2FeGa", "space_group": "Fm-3m", "property": "relaxed structure and ground state", "method": {"name": "vdW-DF-cx", "program": "VASP 6.6.1", "in_general": "The crystal is relaxed with density functional theory in VASP, a plane-wave PAW code, using vdW-DF-cx, a nonlocal van der Waals functional, with spin. DFT starts from a learned potential's guess (PET-MAD or PET-OMat) where that lies near the starting structure, and from the starting structure too where the guess goes far. A few collinear magnetic orders are tried wherever a moment survives, and the relaxation keeps the starting symmetry unless such an order lowers it. All this is at 0 K, for perfectly ordered crystals, without zero-point energy, spin–orbit coupling or a Hubbard U. VASP gives the energies, forces and stresses, and our own optimiser moves the atoms and the cell, with the stress corrected for the finite cutoff.", "caveats": ["This functional's exchange is a GGA's, which makes a magnetic insulator's gap far too narrow, or closes it. In our test rev-vdW-DF2 gave NiCl₂ 1.0 eV, where HSE06 gave 4.2."]}, "notes": ["This functional's exchange is a GGA's, which makes a magnetic insulator's gap far too narrow, or closes it. In our test rev-vdW-DF2 gave NiCl₂ 1.0 eV, where HSE06 gave 4.2."], "structure": {"cell": {"a": 5.651}, "sites": [["Co", "8c", 0.25, 0.25, 0.25], ["Fe", "4a", 0, 0, 0], ["Ga", "4b", 0.5, 0.5, 0.5]], "relaxed_in": "vdW-DF-cx", "starting_structure": "a measured one from the Crystallography Open Database", "before_relaxation": {"space_group": "Fm-3m", "cell": {"a": 5.737}, "sites": [["Co", "8c", 0.25, 0.25, 0.25], ["Fe", "4a", 0, 0, 0], ["Ga", "4b", 0.5, 0.5, 0.5]]}}, "values": {"volume_Å3_per_atom": 11.28, "density_g_per_cm3": 8.96, "formation_energy_eV_per_atom": -0.229, "band_gap_eV": 0.0, "magnetic_order": "ferromagnetic", "net_spin_moment_μB_per_formula_unit": 5.01, "largest_atomic_spin_moment_μB": 2.76}, "measured": ["Measured at an unlisted temperature: a = 5.737 Å (Buschow et al., Journal of Magnetism and Magnetic Materials 38, 1, 1983; COD 1524168). The relaxed volume is 4.4% smaller."], "notes_on_the_results": {"notes": ["Relaxed Co₂FeGa: space group Fm-3m, 4 atoms in the primitive cell, 11.28 Å³ per atom, 8.96 g/cm³", "Neighbours: Co has 4 Fe at 2.45 Å, 4 Ga at 2.45 Å and 6 Co at 2.83 Å. Fe has 8 Co at 2.45 Å and 6 Ga at 2.83 Å. Ga has 8 Co at 2.45 Å and 6 Fe at 2.83 Å. The shortest Fe–Fe distance is 4.00 Å and Ga–Ga 4.00 Å.", "Formation energy: −0.229 eV per atom, from ferromagnetic hcp Co (space group P6_3/mmc), ferromagnetic bcc Fe (space group Im-3m) and α-Ga (space group Cmce).", "Magnetism: ferromagnetic, with a net moment of 5.01 μB per formula unit (μ₀M = 1.294 T). The moments within atomic spheres, whose radii are about 0.4 of each atom's shortest bond and so grow with it, are Co 1.20, Fe 2.76, Ga −0.04 μB.", "This is the lowest state found from nine collinear starts. On the structure relaxed from parallel spins, rougher runs with fewer k-points give the states these energies in meV per Co or Fe atom, by the share of pairs that are opposed: parallel, 0; 1/4 of Co–Fe at 2.45 Å, 1/3 of Co–Co at 2.83 Å and half of Fe–Fe at 4.00 Å (0.9 μB on Co), +115; 1/4 of Co–Fe at 2.45 Å, half of Co–Co at 2.83 Å and half of Fe–Fe at 4.00 Å (0.8 μB on Co), +136. With each relaxed and with the full k-points, the best other state of short period lies 134 meV per Co or Fe atom higher. An order that turns over less often, as with two layers up and two down, or unevenly, as with one spin in four, lies closer to parallel spins, at +115 meV per Co or Fe atom in the rougher runs, but isn't counted as the best other state. The list leaves out further states, from +157 up.", "Band gap (vdW-DF-cx): none, so it is a metal. Its electrons could fill whole bands, but these overlap the next by at least 1.55 eV. The density of states at the Fermi level, averaged over about 0.1 eV, is 0.26 per eV per atom. Its spin polarisation is 64%, in favour of the majority spin."]}, "run_times": {"this_calculation": ["VASP, vdW-DF-cx single point, 11 runs: from 29 s (4 atoms, 8×8×8 k-mesh, light settings) to 4.1 min (8 atoms, 500 k-points, spin-polarised) on 16 vCPUs, summing to 21 min.", "VASP, vdW-DF-cx single point (16 atoms, 128 k-points, spin-polarised, light settings): 4.1 min on 32 vCPUs (AMD EPYC).", "The learned potential PET-OMat, finite-difference Hessian to precondition DFT's relaxation, 4 runs: from 11 s to 12 s (both of those: 4 atoms) on 4 vCPUs (AMD EPYC), summing to 45 s.", "VASP, vdW-DF-cx relaxation, 4 runs (spin-polarised): from 99 s (4 atoms, 432 k-points, 3 steps) to 7.5 min (8 atoms, 256 k-points, 4 steps) on 16 vCPUs (AMD EPYC), summing to 18 min.", "VASP, vdW-DF-cx single point with band energies (4 atoms, 13×13×13 k-mesh, bands at 96 k-points, spin-polarised): 67 s on 16 vCPUs (AMD EPYC).", "Together these used 13 vCPU-hours."]}}